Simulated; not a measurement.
{"formula": "SrNi3Ge2", "space_group": "P6_3/mmc", "property": "relaxed structure and formation energy", "method": {"name": "r²SCAN", "program": "dft", "known_error": "On alloys and other crystals with few anions or none in our tests, it missed measured formation enthalpies by 0.05 eV per atom and volumes by 1.5% on average. Its competing phases and elements may have used one too. Put on one zero, their energies agreed within 0.13 meV per atom in nine of ten, but about one magnetic run in fifty ended in another state."}, "notes": ["A learned potential took the relaxation's first steps, and DFT finished it. No distortion of lower symmetry was looked for, except any that an order of spins or orbitals brings, so the crystal may be unstable against one.", "The hull is built from a list of measured and predicted phases of these elements, in the same method. Most of those were relaxed by a learned potential and then loosely by DFT, which in a few left the potential's cell as it was.", "In our tests the cohesive energies of 22 transition metals missed by 0.4 eV per atom on average, and a compound carries its elements' errors in proportion.", "The states at the Fermi level are averaged over about 0.1 eV.", "A label such as Ni1 counts that element's sites, in the structure's order.", "Our list of phases has no other structure of this formula, so none was compared."], "values": {"formation_energy_eV_per_atom": -0.455, "energy_above_hull_meV_per_atom": 4, "cohesive_energy_eV_per_atom": 4.37, "band_gap_eV": 0.0, "states_at_fermi_level_per_eV_per_atom": 0.43, "unenhanced_sommerfeld_coefficient_mJ_per_K2_per_mol_of_atoms": 1.01, "density_g_per_cm3": 6.83, "volume_Å3_per_atom": 16.57, "magnetic_order": "none", "dimensions_of_bonding": 3, "is_polar": false, "nearest_neighbours_Å": {"Ni–Ge": 2.34, "Ni–Ni": 2.53, "Sr–Ge": 3.2}, "neighbours": {"Sr": "6 Ge at 3.20 Å, 8 Ni (6 at 3.44 and 2 at 3.55 Å) and 6 Sr at 4.02 Å", "Ni1": "6 Ni at 2.53 Å and 6 Ge at 2.68 Å", "Ni2": "4 Ge (3 at 2.34 and 1 at 2.36 Å), 3 Ni at 2.53 Å and 3 Sr at 3.44 Å [3 more Ni at 3.09 Å]", "Ge": "7 Ni (3 at 2.34, 1 at 2.36 and 3 at 2.68 Å) and 3 Sr at 3.20 Å"}, "shortest_distances_of_other_pairs_Å": {"Ge–Ge": 3.55}, "lowest_mixture_of_other_formulas": [{"formula": "SrNi5Ge3", "space_group": "Cmcm", "share_of_atoms": 0.75, "formation_energy_eV_per_atom": -0.428, "structure_is_from": "Alexandria"}, {"formula": "SrNiGe", "space_group": "Pnma", "share_of_atoms": 0.25, "formation_energy_eV_per_atom": -0.551, "structure_is_from": "the Materials Project"}], "energy_above_that_mixture_meV_per_atom": 4}, "structure": {"cell": {"a": 4.019, "c": 14.213}, "sites": [["Sr", "2b", 0, 0, 0.25], ["Ni", "2a", 0, 0, 0], ["Ni", "4f", "1/3", "2/3", 0.0716], ["Ge", "4f", "1/3", "2/3", 0.5945]], "relaxed_in": "r²SCAN", "before_relaxation": {"source": "a calculated one from the Materials Project", "space_group": "P6_3/mmc", "cell": {"a": 4.019, "c": 14.196}, "sites": [["Sr", "2b", 0, 0, 0.25], ["Ni", "2a", 0, 0, 0], ["Ni", "4f", "1/3", "2/3", 0.0724], ["Ge", "4f", "1/3", "2/3", 0.5941]]}}, "notes_on_the_results": {"notes": ["The formation energy is relative to fcc Sr (ferromagnetic in r²SCAN, unlike the real metal; the moments lower it by about 8 meV per atom), ferromagnetic fcc Ni and diamond Ge.", "The relaxed crystal is itself among the listed phases, one from the Materials Project, and the Materials Project or the COD lists a sample in its space group.", "No lower state came from starting with parallel or opposed spins."]}, "run_times": {"relaxation_and_ground_state": ["r²SCAN single point, 12 runs: from 8 s (12 atoms, 243 k-points, light settings) to 1.9 min (24 atoms, 150 k-points, spin-polarised, light settings) on 4 vCPUs, summing to 7.1 min.", "r²SCAN relaxation (12 atoms, 243 k-points, 5 steps): 14 s on 4 vCPUs (AMD EPYC 9R45).", "r²SCAN single point with band energies (12 atoms, 300 k-points, bands at 108 k-points): 22 s on 4 vCPUs (AMD EPYC 9R45).", "Together these used 31 vCPU-minutes."]}}